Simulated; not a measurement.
{"formula": "Tb6RhBr10", "space_group": "P-1", "property": "band gap", "method": {"name": "HSE06, without phonons or spin–orbit coupling", "program": "our DFT code", "known_error": "We have no test on such magnets, and in our tests on 44 magnetic insulators of 3d metals HSE06 missed the measured gap by 0.7 eV on average."}, "notes": ["The least direct gap is taken within one spin.", "In our tests on eight semiconductors of Ru or Ir, HSE06's gaps were 0.3 eV wider than measured on average, and r²SCAN's were the nearer in six.", "HSE06's band edges were sought on its k-mesh, at points where the ground state's bands lie at or near their edges, and where its own levels pointed to a narrower gap. So a place that symmetry doesn't fix is usually taken from those bands, and is only rough.", "Real 4f levels can lie within the gap, and absorb light below it.", "Coordinates of k are in the reciprocal axes of the conventional cell.", "The remaining notes are on the crystal's structure and ground state.", "Tb is calculated as trivalent, with its 4f electrons held in the core, so their moment and levels are left out. Its PAW file is pslibrary's, regenerated with an added f projector that was set by agreement with VASP.", "r²SCAN+rVV10 can choose the wrong magnetic order, or give one to a crystal that really has none."], "caution": "The crystal's structure or ground state is in some doubt; see the notes after the results.", "values": {"band_gap_eV": 0.44, "gap_type": "indirect", "valence_top_at": "zone-boundary point k = (0.5, 0, 0)", "conduction_bottom_at": "near k = (0.08, 0.14, 0.04)", "least_direct_gap_eV": 0.53, "least_direct_gap_at": "near k = (0.25, −0.07, 0)"}, "structure": {"cell": {"a": 7.252, "b": 8.997, "c": 9.107, "alpha": 108.92, "beta": 97.31, "gamma": 106.16}, "sites": [["Tb", "2i", 0.0263, 0.7013, 0.9079], ["Tb", "2i", 0.1248, 0.0439, 0.7459], ["Tb", "2i", 0.3749, 0.144, 0.1848], ["Rh", "1a", 0, 0, 0], ["Br", "2i", 0.0897, 0.3719, 0.821], ["Br", "2i", 0.1978, 0.7291, 0.639], ["Br", "2i", 0.2677, 0.0877, 0.4642], ["Br", "2i", 0.3676, 0.47, 0.2782], ["Br", "2i", 0.4483, 0.817, 0.0874]], "relaxed_in": "r²SCAN+rVV10", "starting_structure": "a calculated one from the Materials Project"}, "ground_state": {"method": "r²SCAN+rVV10", "program": "our DFT code", "energy_above_hull_meV_per_atom": 0, "band_gap_eV": 0.1, "magnetic_order_without_4f_moments": "ferromagnetic", "kind_of_order_is_decided_in_this_method": false}, "notes_on_the_results": {"notes": ["Both edges belong to the minority spin.", "The remaining notes are on the crystal's structure and ground state.", "The magnetic order is undecided, since no order with opposed spins was tried."]}, "run_times": {"this_property": ["Our DFT code, HSE06 single point with band energies, 2 runs (17 atoms, 18 k-points, spin-polarised): 13 min (bands at 12 k-points) and 15 min (bands at 14 k-points) on 32 vCPUs (AMD EPYC).", "Our DFT code, PBEsol+U single point (17 atoms, 8 k-points, spin-polarised): 25 s on 4 vCPUs (AMD EPYC).", "Our DFT code, HSE06 single point (17 atoms, 18 k-points, spin-polarised): 5.0 min on 32 vCPUs (AMD EPYC).", "Together these used 18 vCPU-hours."]}}